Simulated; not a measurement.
{"formula": "FeSbS", "space_group": "P2_1/c", "property": "Mössbauer parameters", "of": {"nucleus": "57Fe"}, "method": {"name": "r²SCAN", "program": "dft", "known_error": "In our tests its isomer shifts missed 37 measured ones by 0.07 mm/s on average, and its splittings were typically a quarter off, but far more in FeSi, FeP and FeSe and where d orbitals are nearly degenerate."}, "notes": ["The parameters are for atoms at rest. The splitting has the sign of eQVzz, for the excited nucleus's tabulated quadrupole moment Q of +160 mb (Stone, IAEA, INDC(NDS)-0833, 2021).", "The isomer shift is against α-iron, at room temperature, from the density at the nucleus by a straight line that is fitted to measured shifts.", "Spin–orbit coupling is left out, which can move the gradients at and beside Sb. In our tests it moved some heavy elements' by next to nothing, and Bi's in Bi₂Se₃ by over half."], "caution": "The crystal's structure or ground state is in some doubt; see the notes after the results.", "values": {"sites": {"Fe": {"isomer_shift_mm_per_s": 0.32, "quadrupole_splitting_mm_per_s": -0.85, "Vzz_1e21_V_per_m2": -5.04, "asymmetry": 0.21, "Vzz_axis": "towards a neighbouring S"}}}, "structure": {"cell": {"a": 6.018, "b": 5.908, "c": 5.996, "beta": 112.19}, "sites": [["Fe", "4e", 0.1986, 0.0169, 0.1972], ["Sb", "4e", 0.3527, 0.6319, 0.1305], ["S", "4e", 0.1415, 0.137, 0.8288]], "relaxed_in": "r²SCAN", "starting_structure": "a measured one from the Crystallography Open Database"}, "ground_state": {"method": "r²SCAN", "program": "dft", "energy_above_hull_meV_per_atom": 114, "magnetic_order": "none"}, "notes_on_the_results": {"notes": ["By Löwdin's projections, Fe's d orbitals hold 7.08 electrons, and dxy + dx²−y² − (dxz + dyz)/2 − dz² is −0.22, with z along the axis of Vzz. These counts move charge from anions to cations, so they compare only between sites with like neighbours, and to about 0.03 electron. A positive imbalance makes Vzz more positive, but uneven p orbitals, which aren't counted, often outweigh it.", "The remaining notes are on the crystal's structure and ground state.", "Without spin–orbit coupling, a narrow gap in r²SCAN of a compound of Sb, Te, Hg or Tl can be too wide as well as too narrow."]}, "run_times": {"this_property": ["r²SCAN single point with electric field gradients (12 atoms, 192 k-points): 13 s on 4 vCPUs (AMD EPYC).", "r²SCAN single point (12 atoms, 192 k-points): 17 s on 4 vCPUs (AMD EPYC).", "Together these used 2.0 vCPU-minutes."]}}